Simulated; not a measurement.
{"formula": "SrCa3(CO3)4", "space_group": "R32", "property": "phonon spectrum", "method": {"name": "harmonic phonons by finite displacements in r²SCAN", "program": "Our DFT code for the forces and phonopy 4.13 for the interpolation, with our own scripts for the force constants and sums", "known_error": "In our tests of r²SCAN, 11 of 136 crystals with a measured structure had an imaginary mode, and in 7 crystals whose lowest mode was at 20i to 73i cm⁻¹, VASP's lay within 9 cm⁻¹ of it."}, "notes": ["The force constants are from frozen waves at 4 distinct wavevectors, on a superlattice that is at least 13 Å across.", "The LO–TO splitting is from Born charges and ε∞ found by perturbation theory in our DFT code with r²SCAN.", "The optical frequencies at Γ are without the shift of the longitudinal modes.", "The zone's boundary is listed only where a wave doubles the cell.", "The dispersion's lines are in the reciprocal axes of the conventional cell, and run from Γ up to the wave that doubles the primitive cell. A point with * is interpolated, which is least sure for the lowest branches, and can make a real mode imaginary. At ζ = 0 the longitudinal modes have their shift for that direction. A mode with * that lies below the lowest calculated one may be the interpolation's own error.", "A negative frequency is an imaginary one.", "Wavevectors q are in the reciprocal axes of the conventional cell. After ≡ comes the shortest equivalent one.", "The remaining notes are on the crystal's structure and ground state.", "The gap in r²SCAN is typically 20 to 30% too narrow, by our tests."], "caution": "Some of these results are doubtful; see the notes after them.", "values": {"has_imaginary_modes": true, "most_imaginary_frequency_cm-1": -61, "most_imaginary_at": "q = (0, 1/2, 1) ≡ (1/2, 1/2, 0)", "highest_frequency_cm-1": 1576, "optical_frequencies_at_gamma_cm-1": [-47, -21, -21, 89, 89, 92, 106, 106, 116, 116, 134, 166, 166, 170, 174, 174, 186, 186, 220, 220, 228, 231, 266, 266, 292, 301, 301, 308, 309, 309, 326, 326, 337, 692, 692, 702, 705, 705, 707, 716, 716, 856, 862, 862, 865, 1102, 1102, 1102, 1109, 1423, 1423, 1452, 1452, 1456, 1459, 1472, 1472], "highest_longitudinal_frequency_at_gamma_cm-1": 1576, "frequencies_at_zone_boundary_cm-1": {"q = (0, 1/2, 1) ≡ (1/2, 1/2, 0)": [-61, 16, 72, 83, 89, 93, 108, 114, 116, 124, 135, 143, 145, 160, 168, 175, 180, 182, 188, 208, 224, 230, 243, 252, 253, 257, 270, 277, 282, 287, 299, 310, 310, 318, 321, 344, 693, 694, 696, 701, 704, 711, 712, 714, 857, 862, 864, 867, 1103, 1103, 1104, 1109, 1421, 1425, 1430, 1451, 1463, 1488, 1499, 1570], "q = (1/2, 0, 1/2)": [-21, -14, 55, 68, 69, 79, 79, 106, 110, 120, 125, 134, 143, 158, 162, 166, 166, 170, 178, 200, 204, 216, 222, 250, 254, 260, 263, 284, 293, 295, 306, 309, 318, 320, 339, 349, 692, 695, 698, 702, 705, 709, 713, 716, 861, 861, 863, 867, 1102, 1103, 1104, 1109, 1431, 1444, 1445, 1451, 1456, 1476, 1490, 1520], "q = (0, 0, 3/2) ≡ (0, 1, 1/2)": [30, 30, 70, 86, 88, 88, 113, 113, 132, 132, 146, 156, 166, 166, 167, 175, 175, 199, 199, 207, 246, 248, 251, 251, 256, 256, 279, 279, 281, 288, 288, 288, 312, 314, 332, 332, 692, 692, 693, 703, 703, 708, 713, 713, 859, 859, 862, 867, 1102, 1104, 1104, 1109, 1409, 1421, 1421, 1445, 1445, 1527, 1540, 1540]}, "dispersion_cm-1": {"(ζ, 0, 0)": {"ζ = 0": [-47, -21, -12, 0, 0, 0, 89, 89, 92, 106, 106, 116, 116, 134, 166, 170, 172, 174, 180, 186, 202, 220, 224, 228, 231, 266, 267, 292, 301, 301, 308, 309, 325, 326, 337, 384, 692, 692, 702, 705, 705, 707, 716, 717, 856, 862, 862, 865, 1102, 1102, 1102, 1109, 1423, 1450, 1452, 1456, 1459, 1463, 1472, 1576], "ζ = 3/4*": [-63, 44, 65, 76, 81, 98, 103, 115, 126, 129, 140, 146, 155, 161, 166, 174, 177, 189, 194, 200, 216, 224, 229, 242, 256, 259, 269, 274, 286, 296, 297, 302, 312, 320, 331, 349, 689, 694, 695, 702, 706, 709, 713, 716, 857, 862, 863, 868, 1102, 1103, 1105, 1109, 1422, 1426, 1432, 1441, 1456, 1494, 1511, 1562], "ζ = 1*": [-67, 60, 63, 68, 95, 98, 102, 118, 133, 135, 137, 146, 156, 163, 166, 172, 184, 195, 200, 203, 217, 224, 229, 239, 249, 255, 273, 281, 282, 295, 295, 302, 311, 317, 322, 355, 688, 694, 695, 702, 706, 709, 713, 716, 857, 862, 863, 869, 1102, 1104, 1104, 1109, 1422, 1424, 1429, 1439, 1453, 1500, 1519, 1557], "ζ = 3/2": [-61, 16, 72, 83, 89, 93, 108, 114, 116, 124, 135, 143, 145, 160, 168, 175, 180, 182, 188, 208, 224, 230, 243, 252, 253, 257, 270, 277, 282, 287, 299, 310, 310, 318, 321, 344, 693, 694, 696, 701, 704, 711, 712, 714, 857, 862, 864, 867, 1103, 1103, 1104, 1109, 1421, 1425, 1430, 1451, 1463, 1488, 1499, 1570]}, "(ζ, ζ, 0)": {"ζ = 0": [-47, -21, -12, 0, 0, 0, 89, 89, 92, 106, 106, 116, 116, 134, 166, 170, 172, 174, 180, 186, 202, 220, 224, 228, 231, 266, 267, 292, 301, 301, 308, 309, 325, 326, 337, 384, 692, 692, 702, 705, 705, 707, 716, 717, 856, 862, 862, 865, 1102, 1102, 1102, 1109, 1423, 1450, 1452, 1456, 1459, 1463, 1472, 1576], "ζ = 1/3*": [-56, 7, 54, 74, 82, 97, 101, 113, 119, 119, 123, 136, 148, 157, 165, 172, 175, 181, 189, 205, 216, 219, 229, 242, 247, 261, 267, 279, 290, 292, 301, 312, 317, 320, 336, 347, 693, 694, 697, 702, 704, 710, 713, 714, 857, 862, 863, 866, 1101, 1103, 1105, 1109, 1422, 1431, 1434, 1453, 1462, 1485, 1491, 1571], "ζ = 1/2": [-61, 16, 72, 83, 89, 93, 108, 114, 116, 124, 135, 143, 145, 160, 168, 175, 180, 182, 188, 208, 224, 230, 243, 252, 253, 257, 270, 277, 282, 287, 299, 310, 310, 318, 321, 344, 693, 694, 696, 701, 704, 711, 712, 714, 857, 862, 864, 867, 1103, 1103, 1104, 1109, 1421, 1425, 1430, 1451, 1463, 1488, 1499, 1570]}, "(0, 0, ζ)": {"ζ = 0": [-33, -21, -21, 0, 0, 0, 89, 89, 103, 106, 114, 116, 116, 134, 166, 166, 170, 174, 174, 186, 186, 220, 220, 231, 235, 266, 266, 295, 301, 301, 309, 309, 326, 326, 337, 397, 692, 692, 702, 705, 705, 707, 716, 716, 862, 862, 863, 874, 1102, 1102, 1102, 1109, 1423, 1423, 1452, 1452, 1456, 1460, 1472, 1472], "ζ = 3/4*": [-56, 57, 67, 67, 81, 87, 92, 114, 125, 133, 134, 136, 152, 158, 161, 168, 174, 187, 190, 198, 198, 207, 215, 237, 252, 258, 264, 284, 288, 293, 300, 314, 315, 316, 323, 370, 688, 694, 696, 702, 706, 709, 714, 718, 858, 863, 863, 871, 1102, 1104, 1104, 1109, 1423, 1428, 1433, 1446, 1455, 1477, 1504, 1541], "ζ = 1*": [-67, 60, 63, 68, 95, 98, 102, 118, 133, 135, 137, 146, 156, 163, 166, 172, 184, 195, 200, 203, 217, 224, 229, 239, 249, 255, 273, 281, 282, 295, 295, 302, 311, 317, 322, 355, 688, 694, 695, 702, 706, 709, 713, 716, 857, 862, 863, 869, 1102, 1104, 1104, 1109, 1422, 1424, 1429, 1439, 1453, 1500, 1519, 1557], "ζ = 3/2": [30, 30, 70, 86, 88, 88, 113, 113, 132, 132, 146, 156, 166, 166, 167, 175, 175, 199, 199, 207, 246, 248, 251, 251, 256, 256, 279, 279, 281, 288, 288, 288, 312, 314, 332, 332, 692, 692, 693, 703, 703, 708, 713, 713, 859, 859, 862, 867, 1102, 1104, 1104, 1109, 1409, 1421, 1421, 1445, 1445, 1527, 1540, 1540]}}, "density_of_states": {"bin_width_cm-1": 100, "percent_of_modes": [9, 22, 18, 9, 0, 0, 5, 8, 7, 0, 0, 7, 0, 0, 11, 3], "percent_imaginary": 1.9}, "mean_frequency_cm-1": null, "zero_point_energy_meV_per_atom": null, "vibrational_entropy_J_per_K_mol_atoms": null, "isochoric_heat_capacity_J_per_K_mol_atoms": null}, "structure": {"cell": {"a": 10.159, "c": 8.736}, "sites": [["Sr", "3a", 0, 0, 0], ["Ca", "9d", 0.5324, 0, 0], ["C", "3b", 0, 0, 0.5], ["C", "9e", 0.466, 0, 0.5], ["O", "9e", 0.5929, 0, 0.5], ["O", "9e", 0.8735, 0, 0.5], ["O", "18f", 0.0072, 0.2064, 0.8262]], "relaxed_in": "r²SCAN", "starting_structure": "a calculated one from the Alexandria database"}, "ground_state": {"method": "r²SCAN", "program": "our DFT code", "energy_above_hull_meV_per_atom": 19, "magnetic_order": "none"}, "notes_on_the_results": {"notes": ["There are imaginary modes at 3 of the 4 wavevectors that were calculated. The lowest calculated mode is 61i cm⁻¹ at q = (0, 1/2, 1) ≡ (1/2, 1/2, 0). It has 86% of its kinetic energy on O. O moves furthest. So the crystal would distort at 0 K, unless zero-point motion prevents it. Heat can make such a structure stable, which harmonic phonons can't show.", "The sums over the modes don't count as values, since they need every mode to be real. With every imaginary mode, which is 1.9% of all, taken as a real one of the same size, the sums over the zone give a mean frequency of 536 cm⁻¹, a zero-point energy of 99.7 meV per atom, and at 298 K an entropy of 19.8 and a heat capacity of 16.0 J/(K·mol of atoms). The lowest gap in the spectrum runs from 397 to 688 cm⁻¹."]}, "run_times": {"this_property": ["Our DFT code, r²SCAN single point (20 atoms, 4×4×4 k-mesh): 17 s on 4 vCPUs (AMD EPYC).", "Our DFT code, r²SCAN single point, 101 runs: from 6 s (20 atoms, 4×4×4 k-mesh) to 71 s (40 atoms, 32 k-points) on 16 vCPUs, summing to 40 min.", "Our DFT code, r²SCAN DFPT permittivity and Born charges with their ground state (20 atoms, 54 k-points, further k-points of its own for the field's response): 12 s on 16 vCPUs (AMD EPYC).", "phonopy, phonon spectrum and thermal properties from given force constants (20 atoms): 5 s on 4 vCPUs (AMD EPYC).", "phonopy, phonon density of states from given force constants (20 atoms): 2 s on 4 vCPUs (AMD EPYC).", "phonopy, phonon dispersion from given force constants (20 atoms): 2 s on 4 vCPUs (AMD EPYC).", "Together these used 11 vCPU-hours."]}}